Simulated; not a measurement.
{"formula": "NaUF5·H2O", "space_group": "P2_1/c", "property": "magnetic ground state among collinear orders", "method": {"name": "r²SCAN+U (U = 1 eV on uranium)", "program": "dft", "known_error": "On oxides and halides of Ce and uranium we have tested it on only two measured magnets, which are too few to give its error."}, "notes": ["The moments are spins alone, and a site's is that within a sphere whose radius is about 0.4 of its atom's shortest bond.", "The values with spin–orbit coupling rest on a further run, with no atom moved and the spins started along c. All the others leave it out. A small change in an actinide's spin doesn't show that the coupling matters little.", "The moments on uranium are the spins alone, without the orbital moment, which opposes the spin and is usually as large or larger. The real moments on uranium, and their order, may be quite different, or they may vanish.", "In our tests on UO₂, CeO₂ and CeF₃, the gap in r²SCAN+U was about 1 to 3 eV too narrow (against the measured gaps in Chen and Kaltsoyannis, J. Phys. Chem. C 126, 11426, 2022; Lukens et al., Chemical Science, 2023; and Itoh et al., Journal of Luminescence, 2009).", "With spin–orbit coupling a gap in r²SCAN+U is usually too narrow, so it needn't be nearer the real one than the gap without."], "caution": "Some of these results are doubtful; see the notes after them.", "structure": {"cell": {"a": 7.88, "b": 7.045, "c": 8.775, "beta": 108.17}, "sites": [["Na", "4e", 0.1357, 0.2009, 0.0178], ["U", "4e", 0.4235, 0.6605, 0.1498], ["O", "4e", 0.0056, 0.0167, 0.1874], ["H", "4e", 0.0637, 0.5618, 0.2459], ["H", "4e", 0.1202, 0.5173, 0.7624], ["F", "4e", 0.1336, 0.6537, 0.0781], ["F", "4e", 0.3365, 0.1416, 0.7395], ["F", "4e", 0.339, 0.0766, 0.4496], ["F", "4e", 0.3504, 0.5142, 0.6592], ["F", "4e", 0.3796, 0.7105, 0.3949]], "relaxed_in": "r²SCAN+U (U = 1 eV on uranium)", "starting_structure": "a calculated one from the Open Quantum Materials Database"}, "values": {"magnetic_order": "antiferromagnetic", "kind_of_order_is_decided_in_this_method": false, "net_moment_μB_per_formula_unit": 0.0, "site_moments_μB": {"U": [1.66, -1.66]}, "with_spin_orbit": {"sizes_of_spin_moments_μB": {"U": 1.57}}, "without_it_on_the_same_k_points": {"sizes_of_spin_moments_μB": {"U": 1.66}}, "list_of_orders": [{"order": "spins opposed in all of the U–U pairs at 3.93 Å, all at 3.95 Å, none at 4.57 Å and none at 6.75 Å", "energy_meV_per_magnetic_atom": -0.3}, {"order": "the ground state's order (spins opposed in all of the U–U pairs at 3.93 Å, all at 3.95 Å, none at 4.57 Å and all at 6.75 Å)", "energy_meV_per_magnetic_atom": -0.2}, {"order": "spins opposed in all of the U–U pairs at 3.93 Å, half at 3.95 Å, half at 4.57 Å and all at 6.75 Å", "energy_meV_per_magnetic_atom": 0.0}, {"order": "spins opposed in none of the U–U pairs at 3.93 Å, none at 3.95 Å, none at 4.57 Å and all at 6.75 Å", "energy_meV_per_magnetic_atom": 0.0}, {"order": "parallel spins", "energy_meV_per_magnetic_atom": 0}, {"order": "spins opposed in none of the U–U pairs at 3.93 Å, all at 3.95 Å, all at 4.57 Å and all at 6.75 Å", "energy_meV_per_magnetic_atom": 0.1}]}, "ground_state": {"method": "r²SCAN+U", "program": "dft", "energy_above_hull_meV_per_atom": 2}, "notes_on_the_results": {"notes": ["By their coarse meshes of k-points, the list's energies can be several meV off.", "The lowest orders that were compared lie within 1 meV per magnetic atom of each other, so in this method the crystal would order only below about 10 K, if at all, unless other pairs of spins couple more strongly.", "The magnetic order is undecided, since the lowest states are too close to rank with confidence. One of them has a net moment of 2.0 μB per formula unit, and the values are for another. Spins are opposed in all of the U–U pairs at 3.93 Å and in all at 3.95 Å. The spins form alternating (001) layers, 1.7 to 2.5 Å apart. The pairs that F bridges at over 140° are U–F–U at 4.57 Å (158°), all parallel.", "This is the lowest state found from 14 collinear starts. The list's distances and energies, per U, are from rougher runs with fewer k-points, on the structure relaxed from parallel spins. With the full k-points, and relaxed only where that promised a gain, this state lies 0.2 meV per U below parallel spins. Relaxing this order promised next to no gain, so its structure is the one to which the parallel start relaxed. The order that is lowest in the list has no final run to set against this one, so the pattern of the opposed spins is in doubt. The gap depends on the order: in r²SCAN+U and on the same k-points, another state, with a net moment of 2.0 μB per formula unit, has a gap that is 0.13 eV narrower. The list leaves out further states, from 0.0 up.", "The electrons with a U may settle in several states, and this is the lowest that a search found in this cell.", "The ground state's band edges weren't searched for again with spin–orbit coupling, so its gap with that may be too wide."]}}